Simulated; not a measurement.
{"formula": "ZnGa2SiAs4", "space_group": "I-42m", "property": "point defect", "of": {"defect": "As vacancy"}, "method": {"name": "r²SCAN supercell at one k-point, searched from several starting structures in PBEsol, corrected for its size, and set against HSE06's band edges", "program": "VASP 6.6.1, with our DFT code for the band edges and the permittivity, and pydefect 0.10.1 for the correction", "known_error": "Seven anion vacancies' levels were 0.6 eV from measured ones on average; formation energies were 0.5 eV off for Schottky and Frenkel pairs, nearly all in halides, and a like calculation of neutral oxygen vacancies was 0.8 eV off."}, "notes": ["The remaining notes are on the crystal's structure and ground state.", "The gap in r²SCAN is typically 20 to 30% too narrow, by our tests."], "structure": {"cell": {"a": 5.637, "c": 11.126}, "sites": [["Zn", "2a", 0, 0, 0], ["Ga", "4d", 0, 0.5, 0.25], ["Si", "2b", 0, 0, 0.5], ["As", "8i", 0.2435, 0.2435, 0.3781]], "relaxed_in": "r²SCAN", "starting_structure": "a calculated one from the Alexandria database"}, "values": {"host_band_gap_eV": 1.68, "stable_charges": [1, 0, -1, -2, -3], "transition_levels": [{"charges": "+1/0", "above_valence_band_eV": 0.65, "below_conduction_band_eV": 1.03}, {"charges": "0/-1", "above_valence_band_eV": 0.82, "below_conduction_band_eV": 0.86}, {"charges": "-1/-2", "above_valence_band_eV": 1.15, "below_conduction_band_eV": 0.53}, {"charges": "-2/-3", "above_valence_band_eV": 1.24, "below_conduction_band_eV": 0.44}], "formation_energy_with_fermi_level_at_valence_band_top_eV": {"+3": 2.5, "+2": 2.25, "+1": 2.09, "0": 2.73, "-1": 3.55, "-2": 4.7, "-3": 5.94}, "formation_energy_with_fermi_level_in_mid_gap_eV": 2.71, "growth_for_these_energies": {"favours_the_defect": "most", "chemical_potentials_from_elements_at_0_K_eV": {"As": -0.56}, "in_equilibrium_with": ["elemental Si", "elemental Zn", "solid GaAs from the Materials Project"]}, "opposite_growth": {"chemical_potentials_from_elements_at_0_K_eV": {"As": 0.0}, "in_equilibrium_with": ["elemental As"], "adds_to_formation_energy_eV": 0.56}, "unpaired_electrons": {"+1": 0, "0": 1, "-1": 0, "-2": 1, "-3": 0}, "capture_of_a_carrier": {"charge_before": 0, "captures": "electron", "zero_phonon_line_eV": 0.86, "relaxation_energy_eV": 0.33, "mean_phonon_energy_meV": 25, "huang_rhys_factor": 13.2, "classical_barrier_to_nonradiative_capture_eV": 0.21, "emission_peak_if_radiative_eV": 0.53, "emission_width_at_300_K_eV": 0.32}}, "ground_state": {"method": "r²SCAN", "program": "our DFT code", "energy_above_hull_meV_per_atom": 1, "magnetic_order": "none"}, "notes_on_the_results": {"notes": ["Charges from +3 to −3 were calculated, in a supercell of 48 atoms whose images lie 10.5 Å apart. There, at one mean-value k-point, away from Γ, VASP relaxed 20 defect structures with PBEsol, and then, with r²SCAN, the best at each charge that the defect held. A relaxation stops, often at its first step in the second functional, once it is predicted to gain under 4 meV more in the first or 8 meV in the second, and that gain is counted. One that runs out of steps may have up to 50 meV left. The size correction (after Kumagai and Oba) uses a static permittivity of 13.1.", "Aligned by the mean electrostatic potential, HSE06's valence-band top lies 0.19 eV below r²SCAN's, and its conduction-band bottom 0.22 eV above r²SCAN's, whose gap is 1.27 eV with the supercell's settings. Unless it is said below, a deep level stays put while those edges move, so its depth changes by that edge's shift.", "At a charge of +1, its nearest Si (at first 2.37 Å away) moves about 0.3 Å inwards, its nearest Zn (at first 2.45 Å away) moves about 0.35 Å outwards, and its 2 nearest Ga (at first 2.45 Å away) move by up to 0.4 Å outwards and 0.3 Å inwards. At a charge of 0, with one unpaired electron and 37% of the atoms' spin on one Si, its nearest Si (at first 2.37 Å away) moves about 0.05 Å inwards, its nearest Zn (at first 2.45 Å away) moves about 0.35 Å outwards, and its 2 nearest Ga (at first 2.45 Å away) move about 0.4 Å inwards. At a charge of −1, its nearest Si (at first 2.37 Å away) moves about 0.3 Å inwards, its nearest Zn (at first 2.45 Å away) moves about 0.3 Å outwards, and its 2 nearest Ga (at first 2.45 Å away) move about 0.45 Å inwards. At a charge of −2, with one unpaired electron and 47% of the atoms' spin on two Ga and one Zn, one Ga atom nearby moves 2.5 Å, into the empty site, and then has 1 Si at 2.42 Å, 1 Zn at 2.46 Å and 1 Ga at 2.48 Å. At a charge of −3, one Ga atom nearby moves 2.5 Å, into the empty site, and then has 1 Zn at 2.36 Å, 1 Ga at 2.41 Å and 1 Si at 2.41 Å.", "At a charge of +3 it or the atoms near it can rearrange, but the best such structure that was found misses being stable by 0.41 eV where it comes nearest: its nearest Si (at first 2.37 Å away) moves about 0.5 Å outwards, its nearest Zn (at first 2.45 Å away) moves about 0.45 Å outwards, and its 2 nearest Ga (at first 2.45 Å away) move about 0.5 Å outwards.", "At a charge of 0 the defect can capture an electron from the conduction-band bottom, which frees 0.86 eV. The atoms then move, by 3.1 amu^½ Å in mass-weighted distance, and give 0.33 eV to phonons, so the emission peaks at 0.53 eV. Of that relaxation, 0.03 eV is the correction for the cell's size, mostly for the ions' polarisation beyond it. The motion and its forces are only those within the cell. By the forces that set off that motion, the phonons' mean energy is 25 meV, and so the Huang–Rhys factor is 13. That makes the band 0.22 eV wide at half its height in the cold, and 0.32 eV at 300 K. The two states' parabolas cross 0.21 eV up, which is the classical barrier to capture without light. Any error in HSE06's gap passes into these energies. Stiff modes rule the phonons' mean energy, so the Huang–Rhys factor is a lower bound. In our tests in GaN, this method's emission peaks were 0.15 to 0.9 eV too low.", "The size correction reaches 1.7 eV, so the energy at a charge of −3 is less sure. The charges 0 and −2 are stable by 0.08 eV at most, which is within this method's error, so they may not all be stable. At a charge of −2 and −3 it has in effect become Ga on As's site beside a vacancy of Ga. No barrier to that change was calculated, so a plain vacancy may persist, with other levels. Only the nearest neighbours are listed, so longer bonds may be left out."]}, "run_times": {"this_property": ["Our DFT code, r²SCAN single point (8 atoms, 75 k-points): 11 s on 4 vCPUs (AMD EPYC).", "Our DFT code, HSE06 single point with band energies (8 atoms, 5×5×5 k-mesh, bands at 3 k-points): 82 s on 16 vCPUs (AMD EPYC).", "Our DFT code, r²SCAN single point with band energies (8 atoms, 5×5×5 k-mesh, bands at 4 k-points): 11 s on 4 vCPUs (AMD EPYC).", "Our DFT code, r²SCAN DFPT Γ-point phonons, permittivity and Born charges with their ground state (8 atoms, 147 k-points, 8×8×8 k-mesh for the density and further k-points of its own for the field's response): 42 s on 16 vCPUs (AMD EPYC).", "pydefect, finite-size charge corrections, 25 runs: 2 to 4 s each on 4 vCPUs (AMD EPYC), summing to 57 s.", "Its runs, timed or not, include those on the perfect crystal, and any on an element, but not those behind its hull of competing phases."]}}